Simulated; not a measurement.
{"formula": "Nd2Mn3Sb4S12", "space_group": "P-1", "property": "magnetic ordering temperature, exchange couplings and magnons", "method": {"name": "r²SCAN linear response, with a classical Monte Carlo", "program": "Our DFT code and UppASD 6.0.2"}, "notes": ["The spins are turned slightly, with all the electrons free to relax, and the energy is mapped on E = −Σ J e·e over pairs of unit vectors, so a positive J favours parallel spins.", "The magnons are from linear spin-wave theory without anisotropy.", "The Curie–Weiss temperature is much rougher than an ordering temperature, and can have the wrong sign where couplings compete.", "A coupling's neighbours are the number of such pairs that an atom of its first site has, on average.", "With the same couplings, quantum spins S would have mean-field and Curie–Weiss temperatures (S + 1)/S times as large as these classical ones.", "An element's sites are numbered as they come in the structure.", "The values leave out spin–orbit coupling.", "The remaining notes are on the crystal's structure and ground state.", "Nd is calculated as trivalent, with its 4f electrons held in the core, so their moment and levels are left out. Its PAW file is pslibrary's, regenerated with an added f projector that was set by agreement with VASP.", "The ground state's values with spin–orbit coupling are our DFT code's without it, plus the changes that VASP finds in r²SCAN, since our DFT code can't add it with our PAW files that hold 4f electrons in the core.", "r²SCAN can choose the wrong magnetic order, or give one to a crystal that really has none."], "caution": "Some of these results are doubtful; see the notes after them.", "values": {"neel_temperature_without_4f_moments_K": 60, "mean_field_temperature_without_4f_moments_K": 190, "curie_weiss_temperature_without_4f_moments_K": -199, "model_keeps_the_order": true, "magnon_bandwidth_meV": 20, "fastest_magnon_speed_km_per_s": 7.6, "slowest_magnon_speed_km_per_s": 0.93, "mean_spins_with_what_they_induce_μB": {"Mn1": 4.95, "Mn2": 4.93}, "chief_couplings": [{"pair": "Mn2–Mn2", "distance_Å": 3.29, "neighbours": 1, "spins": "opposed", "J_meV": -32.5}, {"pair": "Mn2–Mn2", "distance_Å": 3.58, "neighbours": 1, "spins": "parallel", "J_meV": -3.3}, {"pair": "Mn2–Mn2", "distance_Å": 3.91, "neighbours": 2, "spins": "opposed", "J_meV": -8.1}, {"pair": "Mn2–Mn2", "distance_Å": 10.28, "neighbours": 1, "spins": "opposed", "J_meV": -0.12}, {"pair": "Mn1–Mn1", "distance_Å": 3.91, "neighbours": 2, "spins": "opposed", "J_meV": -4.7}, {"pair": "Mn1–Mn2", "distance_Å": 4.62, "neighbours": 2, "spins": "opposed", "J_meV": -9.0}, {"pair": "Mn1–Mn2", "distance_Å": 7.68, "neighbours": 4, "spins": "half opposed", "J_meV": -0.41}]}, "structure": {"cell": {"a": 3.906, "b": 10.227, "c": 12.167, "alpha": 93.58, "beta": 98.3, "gamma": 100.84}, "sites": [["Nd", "2i", 0.1168, 0.3446, 0.8614], ["Mn", "1a", 0, 0, 0], ["Mn", "2i", 0.2267, 0.9947, 0.3827], ["Sb", "2i", 0.273, 0.7365, 0.82], ["Sb", "2i", 0.4855, 0.6652, 0.4488], ["S", "2i", 0.0912, 0.4717, 0.6505], ["S", "2i", 0.1369, 0.0849, 0.1966], ["S", "2i", 0.1856, 0.8626, 0.5441], ["S", "2i", 0.265, 0.4405, 0.103], ["S", "2i", 0.4148, 0.821, 0.0231], ["S", "2i", 0.4834, 0.1956, 0.7101]], "relaxed_in": "r²SCAN", "starting_structure": "a measured one from the Crystallography Open Database"}, "ground_state": {"method": "r²SCAN", "program": "our DFT code", "energy_above_hull_meV_per_atom": 10, "magnetic_order_without_4f_moments": "antiferromagnetic"}, "notes_on_the_results": {"notes": ["In this calculation it is an insulator. The 4f spins of Nd are left out, since those electrons are held in the core. So these results are for the other spins alone. In the real crystal the 4f spins couple to those, which can change the order, its temperature and its magnons, most where the other spins' own couplings are weak.", "All of one atom's couplings add up to: Mn1 +26.6, Mn2 +54.2 meV. In such a sum each counts as positive where it favours this order. The model fades them out between 7 and 14 Å, and each sum is of the faded ones, though the chief couplings are given whole. In the model, parallel spins lie 48 meV per spin above this order, with the structure held.", "In the model this order is stable against every small turn, so no spiral, canting or other order lies lower.", "In one direction its order has next to no stiffness, since its layers or chains are hardly coupled or since couplings cancel, and a lone layer or chain of such spins never quite orders. So the Monte Carlo's figure is only an estimate: the temperature at which the order spreads across the finite sample that was simulated, or across one of its layers. Whether and where the real crystal orders would depend on its anisotropy and on quantum fluctuations, which are left out.", "The response is on a k-mesh of 24 points, with a smearing of 0.05 eV.", "For Cr, Mn, Fe and Ni, r²SCAN's couplings are usually too strong (judging by Alaei et al., arXiv:2504.15764). Classical spins order too low, which partly hides that in the temperature.", "The remaining notes are on the crystal's structure and ground state.", "The crystal's relaxation began in space group C2/m with 21 atoms in the primitive cell, and didn't keep that symmetry.", "Without a U, the gap in r²SCAN of a compound with moments on an open d shell can be several times too narrow."]}, "run_times": {"this_property": ["Our DFT code, r²SCAN single point (42 atoms, 24 k-points, spin-polarised, light settings): 22 s on 16 vCPUs (AMD EPYC).", "Our DFT code, r²SCAN single point with exchange couplings (42 atoms, 24 k-points, spin-polarised): 8.2 min on 16 vCPUs (Intel Xeon).", "UppASD, classical Heisenberg Monte Carlo temperature scan with the model's ground state and spin waves (6 spins and 230 couplings per cell, supercells of some thousands of spins): 4.0 min on 2 vCPUs (AMD EPYC).", "Together these used 2.4 vCPU-hours."]}}